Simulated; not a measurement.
{"formula": "YIrSi", "space_group": "P4/nmm", "property": "relaxed structure and formation energy", "method": {"name": "r²SCAN", "program": "our DFT code", "known_error": "On alloys and other crystals with few anions or none in our tests, it missed measured formation enthalpies by 0.05 eV per atom and volumes by 1.5% on average. Its competing phases and elements may have used any of our builds. Put on one zero, their energies agreed within 0.13 meV per atom in nine of ten, but about one magnetic run in fifty ended in another state."}, "notes": ["A learned potential took the relaxation's first steps, and DFT finished it. No distortion of lower symmetry was looked for, except any that an order of spins or orbitals brings, so the crystal may be unstable against one.", "The values with spin–orbit coupling rest on a further run, with no atom moved and the spins started along c. All the others leave it out. In our tests on six compounds, our DFT code and VASP differed by 0.01 eV per atom on average in the coupling's effect on the formation energy.", "The hull is built from a list of measured and predicted phases of these elements, in the same method. Most of those were relaxed by a learned potential and then loosely by DFT, which in a few left the potential's cell as it was.", "In our tests the cohesive energies of 22 transition metals missed by 0.4 eV per atom on average, and a compound carries its elements' errors in proportion.", "The states at the Fermi level are averaged over about 0.1 eV.", "The formation energy is relative to hcp Y (ferromagnetic in r²SCAN, unlike the real metal; the moments lower that metal by about 40 meV per Y atom), fcc Ir and diamond Si."], "caution": "Some of these results are doubtful; see the notes after them.", "structure": {"origin_choice": 2, "cell": {"a": 4.054, "c": 6.914}, "sites": [["Y", "2c", 0.25, 0.25, 0.3288], ["Ir", "2a", 0.75, 0.25, 0], ["Si", "2c", 0.25, 0.25, 0.801]], "relaxed_in": "r²SCAN", "before_relaxation": {"source": "a calculated one from the Alexandria database", "space_group": "P4/nmm", "origin_choice": 2, "cell": {"a": 4.07, "c": 6.908}, "sites": [["Y", "2c", 0.25, 0.25, 0.331], ["Ir", "2a", 0.75, 0.25, 0], ["Si", "2c", 0.25, 0.25, 0.7969]]}}, "values": {"formation_energy_eV_per_atom": -1.074, "energy_above_hull_meV_per_atom": 68, "cohesive_energy_eV_per_atom": 6.38, "band_gap_eV": 0.0, "states_at_fermi_level_per_eV_per_atom": 0.38, "unenhanced_sommerfeld_coefficient_mJ_per_K2_per_mol_of_atoms": 0.89, "density_g_per_cm3": 9.04, "volume_Å3_per_atom": 18.94, "magnetic_order": "ferromagnetic", "kind_of_order_is_decided_in_this_method": false, "net_moment_μB_per_formula_unit": 0.22, "formation_energy_with_spin_orbit_eV_per_atom": -1.061, "band_gap_with_spin_orbit_eV": 0.0, "states_at_fermi_level_with_spin_orbit_per_eV_per_atom": 0.39, "dimensions_of_bonding": 3, "is_polar": false, "nearest_neighbours_Å": {"Ir–Si": 2.45, "Y–Si": 3.0}, "neighbours": {"Y": "6 Si (4 at 3.00, 1 at 3.27 and 1 at 3.65 Å), 4 Ir at 3.05 Å and 4 Y at 3.72 Å", "Ir": "4 Si at 2.45 Å, 4 Ir at 2.87 Å and 4 Y at 3.05 Å", "Si": "4 Ir at 2.45 Å and 5 Y (4 at 3.00 and 1 at 3.27 Å) [1 more Y at 3.65 Å]"}, "shortest_distances_of_other_pairs_Å": {"Si–Si": 3.97}, "lowest_mixture_of_other_formulas": [{"formula": "Y4Ir4Si3", "space_group": "C2/c", "share_of_atoms": 0.524, "formation_energy_eV_per_atom": -1.129, "structure_is_by_analogy": true}, {"formula": "Y2IrSi2", "space_group": "C2/m", "share_of_atoms": 0.238, "formation_energy_eV_per_atom": -1.046, "structure_is_by_analogy": true}, {"formula": "YIr2Si2", "space_group": "I4/mmm", "share_of_atoms": 0.238, "formation_energy_eV_per_atom": -1.175, "structure_is_from": "the Materials Project"}], "energy_above_that_mixture_meV_per_atom": 46}, "measured": ["Measured on IrSiY (Pnma): band gap 0 eV (a metal, no gap)."], "notes_on_the_results": {"notes": ["The crystal lies 68 meV per atom above another structure of this formula, one from the Materials Project in space group Pnma. That structure has a formation energy of −1.143 eV per atom and 17.9 Å³ per atom, and is listed with 12 atoms in its primitive cell. On its own mesh of k-points, that structure's gap is zero in r²SCAN. The Materials Project or the COD lists a sample in that space group.", "The magnetic order is undecided, since a rougher run with opposed spins, which are slight within the atomic spheres, ended near or below parallel spins and wasn't followed up. DFT often gives a metal weak moments that the real one lacks, so this one's may not be real."]}, "run_times": {"relaxation_and_ground_state": ["The learned potential PET-MAD, first guess at the structure, which DFT may not use (6 atoms): 25 s on 4 vCPUs (Intel Xeon).", "Our DFT code, r²SCAN single point, 11 runs: from 5 s (6 atoms, 72 k-points, spin-polarised) to 37 s (12 atoms, 144 k-points, spin-polarised, light settings) on 4 vCPUs (Intel Xeon), summing to 2.8 min.", "Our DFT code, r²SCAN single point (12 atoms, 144 k-points, spin-polarised, light settings): 16 s on 16 vCPUs (Intel Xeon).", "Our DFT code, r²SCAN relaxation (6 atoms, 384 k-points, spin-polarised, 6 steps): 22 s on 16 vCPUs (Intel Xeon).", "Our DFT code, r²SCAN relaxation (6 atoms, 384 k-points, 5 steps): 9 s on 4 vCPUs (Intel Xeon).", "Our DFT code, r²SCAN single point with band energies (6 atoms, 720 k-points, bands at 193 k-points, spin-polarised): 12 s on 16 vCPUs (Intel Xeon).", "Our DFT code, r²SCAN single point with density of states (6 atoms, 245 k-points, 1,960-point k-mesh for the density of states, spin-polarised): 7 s on 16 vCPUs (Intel Xeon).", "Our DFT code, r²SCAN+SOC single point with density of states (6 atoms, 245 k-points, 1,960-point k-mesh for the density of states): 18 s on 16 vCPUs (Intel Xeon).", "Together these used 33 vCPU-minutes."]}}